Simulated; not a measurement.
{"conductor": "NiAl (CsCl type)", "boundary": "Σ3 (112)[1-10] symmetric tilt boundary", "disorientation_deg": 60, "series": ["The resistance of grain boundaries in NiAl (CsCl type): symmetric tilt about [1-10]", "The resistance of grain boundaries in NiAl (CsCl type): symmetric tilt about [-111]", "The resistance of grain boundaries in NiAl (CsCl type): the misorientation of the (111) twin, on other planes through [1-10]", "The resistance of the Σ3 (112)[1-10] symmetric tilt boundary in cubic conductors"], "method": "Landauer transmission at zero bias between two semi-infinite perfect crystals, from plane-wave PAW DFT in our DFT code, in r²SCAN, PBEsol and LAK (the meta-GGA of Lebeda, Aschebrock and Kümmel), all on one structure. The junction's potential comes from a slab of 86 atoms, with about 15 Å or more of each crystal, k-points that span 38 Å or more, a Gaussian smearing of 0.1 eV and no search for lower electronic states. The program then solved that slab again with Fermi–Dirac occupations at 300 K, on k-points that it chose for an error of 1% in the resistance (204 inequivalent ones in r²SCAN, where the table of runs counts the first run's). Each crystal's potential comes from a bulk run of its own. The plane waves fade out smoothly around 480 eV in r²SCAN, 360 eV in PBEsol and 570 eV in LAK. The conductance per area, G, is averaged over the electrons' energies at 300 K, with the atoms at rest, and is summed over 928 inequivalent k-points in r²SCAN, which the program refined. With G₁ and G₂ the perfect crystals' ballistic conductances, the specific resistance is 1/G − (1/G₁ + 1/G₂)/2, a formula that takes the arriving electrons' directions to be randomised. 1 fΩ m² is 10⁻¹⁵ Ω m².", "structure_found_by": "The clean boundary is flat, ordered and at 0 K. 1,011 trials on interatomic potentials, ranked by the learned potential PET-MAD, proposed its forms, at the crystal's own composition. r²SCAN relaxed the best in a periodic bicrystal, whose boundaries are about 13 Å apart, and this is the lowest that ended soundly, or the simplest that ties with it. It was then set between two perfect crystals at r²SCAN's lattice, which were held at the offset of that bicrystal's grains, and r²SCAN relaxed the 20 Å between them again, in a slab with about 7 Å or more of each.", "tests": "On 15 ordered grain boundaries in 11 conductors, 25 Å of each crystal in the slab changed the resistance by at most 0.5%. Relaxing a region about 10 Å thicker around each of those boundaries changed its resistance by at most 2%. As a second code, SIESTA with TBtrans repeated 200 of our smaller ordered boundaries in PBEsol, on the same structures and by the same formula. Of those, 95 had a guest, and 183 were drawn at random. It gave no result on 2 more. Our DFT code's whole resistance differed from SIESTA's by a median 1.3%, and by at most 20%.", "lab_check": "We found no usable measurement of the resistance of a boundary or fault in such a compound. On elemental metals' clean boundaries this method missed its lab check, as in earlier studies, since real polycrystals resisted up to several times as much.", "results": {"r²SCAN": {"specific_resistance_fOhm_m2": 0.29, "conductance_per_fOhm_m2": 0.8026, "perfect_crystal's_ballistic_conductance_per_fOhm_m2": 1.05, "percent_of_channels_reflected": 23.3, "program's_estimate_of_the_k_sum's_error_in_the_conductance_percent": 0.4}, "PBEsol": {"specific_resistance_fOhm_m2": 0.28, "conductance_per_fOhm_m2": 0.8113, "perfect_crystal's_ballistic_conductance_per_fOhm_m2": 1.05, "percent_of_channels_reflected": 22.7, "program's_estimate_of_the_k_sum's_error_in_the_conductance_percent": 0.4}, "LAK": {"specific_resistance_fOhm_m2": 0.305, "conductance_per_fOhm_m2": 0.7926, "perfect_crystal's_ballistic_conductance_per_fOhm_m2": 1.05, "percent_of_channels_reflected": 24.2, "program's_estimate_of_the_k_sum's_error_in_the_conductance_percent": 0.5}}, "range_across_methods_as_percent_of_their_mean": 8.7, "resistivity_that_one_such_boundary_across_a_line_every_10_nm_would_add_uOhm_cm": {"r²SCAN": 2.9, "PBEsol": 2.8, "LAK": 3.05}, "copper_calculated_likewise": {"boundary": "Σ5 (210)[001] symmetric tilt boundary", "specific_resistance_fOhm_m2": {"r²SCAN": 0.142, "PBEsol": 0.14, "LAK": 0.146}, "this_boundary's_over_that": {"r²SCAN": 2.0, "PBEsol": 2.0, "LAK": 2.1}}, "the_boundary": {"about": "In r²SCAN, for the clean boundary in the periodic bicrystal. A bond joins unlike atoms within 3.1 Å. An atom is disturbed if its neighbours lie, as a root mean square, over a tenth of the shortest bond from their places in either grain.", "lattice_constants_A": [2.864, 2.864, 2.864], "energy_J_m2": 0.427, "excess_volume_A3_per_A2": 0.12, "repeat's_area_A2": 20.1, "the_boundary's_plane_is": "a mirror", "disturbed_atoms_per_nm2": 29.9, "net_bonds_missing_per_nm2": 10.0, "shortest_distances_A": {"bicrystal": {"Al–Al": 2.61, "Al–Ni": 2.43, "Ni–Ni": 2.52}, "bulk": {"Al–Al": 2.86, "Al–Ni": 2.48, "Ni–Ni": 2.86}}}, "its_electrons": {"method": "r²SCAN", "percent_reflected_at_0.15_eV_below_the_Fermi_level_at_it_and_0.15_eV_above": [23, 23, 24]}, "structure": {"repeat_in_the_plane_A": [[4.05, 0.0, 0.0], [0.0, 4.9602, 0.0]], "lower_crystal": {"fills_the_heights_below_A": 2.98, "vectors_A": [[4.05, 0.0, 0.0], [0.0, 4.9602, 0.0], [-2.025, 1.6534, 1.1691]], "atoms_A": [["Ni", 1.012, 3.307, 3.565], ["Al", 1.012, 4.133, 5.903]]}, "atoms_between_A": [["Al", 1.012, 0.825, 3.565], ["Ni", 1.012, 3.304, 3.567], ["Al", 3.037, 2.482, 4.739], ["Ni", 3.037, 0.002, 4.728], ["Al", 1.012, 4.129, 5.905], ["Ni", 1.012, 1.653, 5.896], ["Al", 3.037, 0.813, 7.067], ["Ni", 3.037, 3.29, 7.091], ["Ni", 1.012, 4.947, 8.238], ["Al", 1.012, 2.471, 8.251], ["Ni", 3.037, 1.632, 9.396], ["Al", 3.037, 4.129, 9.415], ["Al", 1.012, 0.819, 10.591], ["Ni", 1.012, 3.311, 10.621], ["Al", 3.037, 2.475, 11.67], ["Ni", 3.037, 0.028, 11.716], ["Al", 1.012, 4.12, 12.975], ["Ni", 1.012, 1.634, 12.975], ["Ni", 3.037, 0.028, 14.234], ["Al", 3.037, 2.475, 14.281], ["Ni", 1.012, 3.311, 15.329], ["Al", 1.012, 0.819, 15.36], ["Al", 3.037, 4.129, 16.536], ["Ni", 3.037, 1.632, 16.555], ["Al", 1.012, 2.471, 17.7], ["Ni", 1.012, 4.947, 17.713], ["Ni", 3.037, 3.29, 18.86], ["Al", 3.037, 0.813, 18.884], ["Al", 1.012, 4.129, 20.046], ["Ni", 1.012, 1.653, 20.054], ["Al", 3.037, 2.482, 21.211], ["Ni", 3.037, 0.002, 21.223], ["Al", 1.012, 0.825, 22.386], ["Ni", 1.012, 3.304, 22.384]], "upper_crystal": {"fills_the_heights_above_A": 22.971, "vectors_A": [[-4.05, 0.0, 0.0], [0.0, -4.9602, 0.0], [2.025, -1.6534, 1.1691]], "atoms_A": [["Ni", 3.037, 1.653, 16.54], ["Al", 3.037, 0.827, 18.879]]}}, "run_times": ["r²SCAN relaxation between two leads, in our DFT code (58 atoms): 12 s on one H200.", "r²SCAN transmission in our DFT code (86 atoms): 112 s on one H200.", "PBEsol transmission in our DFT code (86 atoms): 77 s on one H200.", "LAK transmission in our DFT code (86 atoms): 117 s on one H200."]}